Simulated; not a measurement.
{"formula": "Ba4B2ON4", "space_group": "Cmce", "property": "point defect", "of": {"defect": "C on N's site"}, "method": {"name": "r²SCAN supercell at one k-point, searched from several starting structures in PBEsol, relaxed in VASP, given its energies by single points in our DFT code, corrected for its size, and set against HSE06's band edges", "program": "VASP 6.6.1 for the supercells' structures, with our DFT code for their energies, our DFT code for the band edges and the permittivity, and pydefect 0.10.1 for the correction", "known_error": "Twenty-four acceptors' levels were 0.26 eV from measured ones on average, and mostly too deep, and localised holes were up to 0.8 eV too deep; formation energies were 0.5 eV off for Schottky and Frenkel pairs, nearly all in halides, and a like calculation of neutral oxygen vacancies was 0.8 eV off. All those tests but the oxygen vacancies' had VASP's energies for the supercells, and not our DFT code's. The cells weren't relaxed again in our DFT code, which would usually change the energies only slightly. A capture's relaxation and emission peak are more sensitive to that."}, "notes": ["Charges from +1 to −1 were calculated, in a supercell of 66 atoms whose images lie 10.3 Å apart. There, at one mean-value k-point, away from Γ, VASP relaxed nine defect structures with PBEsol, and then, with r²SCAN, the best at each charge that the defect held. A relaxation stops, often at its first step in the second functional, once it is predicted to gain under 4 meV more in the first or 8 meV in the second, and that gain is counted. One that runs out of steps may have up to 50 meV left. The size correction (after Kumagai and Oba) uses a static permittivity of 16.3 to 18.0 by axis.", "Each charge's spin was chosen at a k-point that splits degenerate levels, and in PBEsol unless another came close there, so a higher one may be the true one. Only the nearest neighbours are listed, so longer bonds may be left out. HSE06 often makes so wide a gap too narrow, by a few tenths of an eV or, in the widest, by over 2 eV, so levels may lie further from one edge or both than is given, and one just inside the true gap may be missed. The edges' error also passes into the formation energies of charged states, and of those with a shallow or localised carrier.", "The remaining notes are on the crystal's structure and ground state.", "The gap in r²SCAN is typically 20 to 30% too narrow, by our tests."], "caution": "Some of these results are doubtful; see the notes after them.", "values": {"host_band_gap_eV": 4.0, "stable_charges": [1, 0, -1], "transition_levels": [{"charges": "+1/0", "above_valence_band_eV": null, "below_conduction_band_eV": null}, {"charges": "0/-1", "above_valence_band_eV": 1.72, "below_conduction_band_eV": 2.28, "kind": "hole localised at the defect"}], "formation_energy_with_fermi_level_at_valence_band_top_eV": {"+1": null, "0": 1.56, "-1": 3.28}, "formation_energy_with_fermi_level_in_mid_gap_eV": 1.28, "growth_for_these_energies": {"favours_the_defect": "most", "chemical_potentials_from_elements_at_0_K_eV": {"C": -0.23, "N": -2.43}, "in_equilibrium_with": ["solid Ba₃B₂N₄ from the Materials Project", "solid BaB₆ from the Materials Project", "solid Ba₂O from our own calculations", "solid BaBC₅ from our own calculations"]}, "unpaired_electrons": {"+1": null, "0": 1, "-1": 0}, "capture_of_a_carrier": {"charge_before": 0, "captures": "electron", "zero_phonon_line_eV": 2.28, "relaxation_energy_eV": 0.59, "mean_phonon_energy_meV": 69, "huang_rhys_factor": null, "classical_barrier_to_nonradiative_capture_eV": null, "emission_peak_if_radiative_eV": 1.7, "emission_width_at_300_K_eV": 0.51}}, "structure": {"cell": {"a": 15.813, "b": 7.295, "c": 7.323}, "sites": [["Ba", "8d", 0.1741, 0, 0], ["Ba", "8f", 0, 0.1936, 0.3065], ["B", "8d", 0.3623, 0, 0], ["O", "4a", 0, 0, 0], ["N", "16g", 0.1342, 0.13, 0.6289]], "relaxed_in": "r²SCAN", "starting_structure": "a measured one from the Crystallography Open Database"}, "ground_state": {"method": "r²SCAN", "program": "our DFT code", "energy_above_hull_meV_per_atom": 0, "magnetic_order": "none"}, "notes_on_the_results": {"notes": ["Aligned by the mean electrostatic potential, HSE06's valence-band top lies 0.53 eV below r²SCAN's, and its conduction-band bottom 0.27 eV above r²SCAN's, whose gap is 3.20 eV with the supercell's settings. Unless it is said below, a deep level stays put while those edges move, so its depth changes by that edge's shift.", "The formation energies and levels are from single points in our DFT code with r²SCAN, at the same k-point, on the structures that VASP relaxed: the perfect cell's and the defect's at charges of +1, 0 and −1, and also as the trapped hole distorts it. The elements' energies are our DFT code's too, as the chemical potentials are. The structures, the spins, the orbitals that decide which states count and the relaxation that follows a capture are VASP's. So are r²SCAN's own gap and band edges above, and the energy by which the perfect crystal traps a carrier, which therefore compares only roughly with the energies here.", "The level (+1/0) isn't settled, since if the localised hole comes out too deep, it comes out too near the valence band. At the level (0/−1) the hole is localised on and around one C (one with 1 B and 6 Ba neighbours). Its energy is taken from the orbital that it empties, in the distorted cell with that orbital filled, since r²SCAN would spread it out, and moves with the valence-band top from r²SCAN to HSE06.", "At a charge of −1, it has 1 B at 1.42 Å, where N had 1 B at 1.34 Å. At a charge of +1, with two unpaired electrons and 77% of the atoms' spin on one C and one N, it has 1 B at 1.47 Å, where N had 1 B at 1.34 Å. At a charge of 0 the defect has the localised hole. 43% of its orbital is on one C, with 24% on one N nearby. The C's bond to B, of 1.42 Å, lengthens by 0.02 Å, and its 6 bonds to Ba, of 2.84 to 3.19 Å, lengthen by between 0.03 and 0.10 Å.", "At a charge of 0 the defect can capture an electron from the conduction-band bottom, which frees 2.28 eV. The atoms then move, and give 0.59 eV to phonons, so the emission peaks at 1.70 eV. Of that relaxation, 0.32 eV is the correction for the cell's size, mostly for the ions' polarisation beyond it. The motion and its forces are only those within the cell. By the forces that set off that motion, the phonons' mean energy is 69 meV. That makes the band 0.47 eV wide at half its height in the cold, and 0.51 eV at 300 K. The classical barrier to capture and the Huang–Rhys factor are too sensitive to the small forces that were left on the initial structure to be given. Any error in HSE06's gap passes into these energies. Stiff modes rule the phonons' mean energy, so a Huang–Rhys factor made from it would be a lower bound. The electron is taken from its band's edge, though by this method it first traps itself in this crystal, by at least 0.18 eV, which would lower the zero-phonon line by as much. In our tests in GaN, this method's emission peaks were 0.15 to 0.9 eV too low.", "By this method a hole also traps itself in the perfect crystal, by 0.25 eV, so no more than the rest of its depth binds it to the defect.", "These numbers aren't settled, and are only for information. Counted from the valence-band top, the runs put the level (+1/0) at 0.81 eV.", "N₂ and O₂ are taken as no richer than at 1000 K and 1 bar, and all else is at 0 K. With the Fermi level less than 0.73 eV below the conduction-band bottom its energy is below zero, so it would form until it had pushed the Fermi level back.", "With two or more holes, this defect may have a lower structure than the search found, since the atoms around it can then bond or move in more ways than were tried. So the values that this is likeliest to change aren't given, and the others are for the structures that were found."]}, "run_times": {"this_property": ["Our DFT code, r²SCAN single point (22 atoms, 36 k-points): 8 s on 4 vCPUs (AMD EPYC).", "Our DFT code, HSE06 single point with band energies, 2 runs (22 atoms, 3×3×3 k-mesh): 55 s (bands at 1 k-point) and 2.9 min (bands at 2 k-points) on 16 vCPUs.", "Our DFT code, r²SCAN single point with band energies (22 atoms, 48 k-points, bands at 4 k-points): 15 s on 4 vCPUs (AMD EPYC).", "Our DFT code, r²SCAN DFPT Γ-point phonons, permittivity and Born charges with their ground state (22 atoms, 36 k-points, further k-points of its own for the field's response): 55 s on 16 vCPUs (AMD EPYC).", "pydefect, finite-size charge corrections, 18 runs: 2 to 5 s each on 4 vCPUs (AMD EPYC), summing to 47 s.", "Our DFT code, r²SCAN single point, 5 runs (66 atoms, 1 k-point): from 30 s to 93 s (spin-polarised) on 4 vCPUs (Intel Xeon), summing to 4.2 min.", "Our DFT code, r²SCAN single point with band energies (22 atoms, 48 k-points, bands at 13 k-points): 36 s on 4 vCPUs (Intel Xeon).", "Its runs, timed or not, include those on the perfect crystal, and any on an element, but not those behind its hull of competing phases."]}}